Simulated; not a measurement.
{"formula": "TiNiGa", "space_group": "P-6m2", "property": "plasma frequency and Fermi velocity", "method": {"name": "r²SCAN", "program": "The DFT code and BoltzTraP2 26.3.1", "known_error": "In our tests on 28 metals, its plasma frequencies missed the measured ones by 13% in the median and were mostly too high, most of all in the magnets Fe and FeSn, at 1.7 and 2.6 times the measured."}, "notes": ["BoltzTraP2 interpolated the bands from 360 irreducible k-points. The sums over the Fermi surface are at 300 K, without spin–orbit coupling. The plasma frequency is Drude's, unscreened. All electrons are taken to have one mean free path λ, which isn't calculated. Correlations that make electrons heavier are left out.", "These are the figures of the magnetic order that is given, and can change much with that order.", "The remaining notes are on the crystal's structure and ground state.", "r²SCAN can give a metal moments that are too large, or that the real one lacks, and can choose the wrong order."], "structure": {"cell": {"a": 4.119, "c": 2.811}, "sites": [["Ti", "1a", 0, 0, 0], ["Ni", "1d", "1/3", "2/3", 0.5], ["Ga", "1f", "2/3", "1/3", 0.5]], "relaxed_in": "r²SCAN", "starting_structure": "a calculated one from the Alexandria database"}, "values": {"plasma_frequency_eV": 4.06, "rms_fermi_velocity_1e5_m_per_s": 4.28, "resistivity_times_mean_free_path_1e-16_ohm_m2": 13.5, "lowest_plasma_frequency_eV": 3.58, "highest_plasma_frequency_eV": 4.88, "resistivity_times_mean_free_path_along_best_axis_1e-16_ohm_m2": 9.47, "resistivity_times_mean_free_path_along_worst_axis_1e-16_ohm_m2": 17.1, "spin_polarisation_of_current_percent": 4}, "ground_state": {"method": "r²SCAN", "program": "dft", "energy_above_hull_meV_per_atom": 69, "magnetic_order": "ferromagnetic"}, "notes_on_the_results": {"notes": ["The plasma frequency is 3.58 eV in the ab plane and 4.88 along c, with a root mean square of 4.06.", "The resistivity times λ is 17.1 × 10⁻¹⁶ Ω m² in the ab plane and 9.47 along c, with a harmonic mean of 13.5.", "The mean plasma frequency is 2.93 eV for the majority spin and 2.81 eV for the minority spin, which add in squares. In these sums the two spins have 0.29 and 0.19 states per eV and atom, with root-mean-square velocities of 3.97 and 4.72 × 10⁵ m/s. With one relaxation time, the current's spin polarisation is 4%, in favour of the majority spin.", "The remaining notes are on the crystal's structure and ground state.", "The crystal lies 69 meV per atom above another structure of this formula, a measured one (COD 1522447) in space group P-62m."]}, "run_times": {"this_property": ["r²SCAN single point with band energies, 3 runs (3 atoms, 6,144 k-points, spin-polarised): from 53 s (bands at 360 k-points) to 63 s (bands at 320 k-points) on 4 vCPUs (Intel Xeon), summing to 2.9 min.", "BoltzTraP2, band interpolation and Boltzmann transport, 2 runs (3 atoms, 8 bands): 7 s (144 irreducible k-points) and 8 s (360 irreducible k-points) on 4 vCPUs (AMD EPYC).", "Together these used 13 vCPU-minutes."]}}